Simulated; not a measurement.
{"what": "Decomposition of CH3C(CH3)NCHCH2 in the gas", "formula": "C5H9N", "about": "The first step by which one uncharged molecule falls into two, in the gas, which competes with atomic layer deposition. Routes of several steps, chains of radicals, reactions between molecules and those on surfaces weren't searched, and any of them can be far faster. The molecule is a precursor, a co-reactant or a possible by-product of a cycle that deposits a conductor, and may never have been made. Formulas show which atoms are joined, and no multiple bonds.", "method": {"program": "The DFT code, in Gaussian basis sets, with all electrons and scalar relativity (X2C), but for the values that are marked as in plane waves.", "search": "The learned potential OrbMol-v2 searched each species' shapes, conformers and spins. It also ranked the breaking of every bond outside a ring, and the usual eliminations, in which an atom or group moves through a ring of up to six to another that then leaves. It sought the saddles of up to six with low products. DFT followed the loss of each ligand from a metal, and what the potential found likeliest of the rest. Retro-ene steps, those that break two bonds of a ring, and most within one alkyl group weren't searched.", "structures": "The lowest few forms of each low spin, and the saddles, were relaxed in PBE0-D3(BJ), which also gave the harmonic vibrations. That used x2c-TZVPPall on C and H, and the energies' basis on other atoms.", "energies": "Single points on those structures, each with a search for lower electronic states, in x2c-TZVPPall (quadruple zeta from K on) with added diffuse functions, and with no counterpoise correction. Open shells are unrestricted, and so is a singlet where that lowers it. Each species has the spin that is lowest in ωB97M-V, which is the main method, and a saddle has the molecule's. ωB97M(2) is a double hybrid, which can fail badly for a partly filled d shell.", "CCSD(T)": "On restricted Hartree–Fock orbitals, in x2c-TZVPPall, plus MP2's change on going to x2c-QZVPPall with added diffuse functions. Hf to Hg instead have cc-pwCVTZ-PP and cc-pwCVQZ-PP, with core potentials. The valence is correlated, with any shells just under it. It isn't extrapolated to a complete basis.", "plane_waves": "Four functionals that are used on metals' surfaces are shown for comparison, and enter no rate. They are PAW single points on the same structures and spins, with 10 Å or more between periodic images, and cutoffs centred on 510 or 570 eV. RPBE has no dispersion, and optB88-vdW is close kin to rev-vdW-DF2, so their agreement shows little.", "thermal_terms": "An ideal gas of rigid rotors with unscaled harmonic vibrations, in one conformer. The entropy of modes under about 100 cm⁻¹ is damped by Grimme's formula. All the methods share these terms, and the spin–orbit shift.", "charges_and_bond_orders": "Intrinsic charges come from the DFT code's own form of intrinsic atomic orbitals, and bond orders are Wiberg–Mayer indices in similar orbitals.", "rates": "A channel with a saddle has transition-state theory's rate, with no tunnelling. One without is a rough ceiling, as no path was calculated: the equilibrium constant, times the rate at which its products would rejoin at every collision of hard spheres 5 Å across. That ceiling and kT/h cap every channel. A barrier to rejoining, a change of spin or the need to line up can make the real rate lower by powers of ten. Each is then slowed to 100 Pa of N2 by Lindemann and Hinshelwood's formula, with strong collisions and harmonic states. They're forward rates alone, and an error of 10 kJ/mol changes one 8-fold at 300 °C. The shared entropies' error can be tenfold too, and isn't in the spread."}, "check_against_measurements": "On 36 measured main-group bond enthalpies (nearly all to H, halogens or alkyls, and none of them to Ga or In), ωB97M-V is off by a mean of 10 kJ/mol (3.1%), and passes the marks that were set beforehand. Those had too few cases like this molecule's fastest channel to check it. Against 5 measured rates of silanes' and aluminium alkyls' eliminations at high pressure, the rates were off by a mean factor of 18.1 in ωB97M-V, 19.8 in PBE0-D3(BJ) and 86.0 in r²SCAN-D4. As free-energy barriers, in ωB97M-V, 8 differences between them of over 0.2 eV (0.68 on average) were 29% off, and 100% had the right sign. So ωB97M-V missed our pass mark (tenfold, with differences under 50% off and 85% right in sign). No transition metal's rate was checked, nor the slowing at low pressure.", "searched": {"starts_of_the_molecule": 32, "channels_ranked_by_the_learned_potential": 8, "saddles_sought": 1, "saddles_that_it_found": 0}, "doubts": ["A molecule with a ring or a multiple bond often falls apart fastest by a shift of hydrogen, a retro-ene step or its ring's opening, which the total lacks.", "Some of these results are doubtful; see the notes after them."], "channels": [{"reaction": "CH3C(CH3)NCHCH2 → CH3C(CH3)N + CH2CH", "how": "a covalent bond breaks", "products_less_the_molecule": {"enthalpy_at_298_K_kJ_per_mol": {"ωB97M-V": 365.4, "PBE0-D3(BJ)": 363.8, "r²SCAN-D4": 342.0, "ωB97M(2)": 371.6, "CCSD(T)": 362.7}, "agreement": "They agree on its sign, and span 30 kJ/mol, or 8% of ωB97M-V's.", "the_same_in_plane_waves": {"rev-vdW-DF2": 368.0, "r²SCAN+rVV10": 343.9, "optB88-vdW": 358.3, "RPBE": 327.1}, "PBE0-D3(BJ)_entropy_at_298_K_and_1_bar_J_per_mol_K": 181}, "ceiling_on_the_forward_rate_at_300_°C": {"log10_per_s_in_100_Pa_of_N2": {"ωB97M-V": -13.7, "PBE0-D3(BJ)": -13.6, "r²SCAN-D4": -11.6, "ωB97M(2)": -14.3, "CCSD(T)": -13.5}, "in_ωB97M-V": {"at_high_pressure": {"log10_per_s": -13.7, "Arrhenius_energy_kJ_per_mol": 366, "log10_of_the_prefactor_per_s": 19.7}, "log10_of_the_share_of_10_Pa_of_this_reactant_that_this_step_alone_would_split_at_equilibrium": -9.8}}}, {"reaction": "CH3C(CH3)NCHCH2 → CH3C(CH2)NCHCH2 + H", "how": "a covalent bond breaks", "products_less_the_molecule": {"enthalpy_at_298_K_kJ_per_mol": {"ωB97M-V": 358.9, "PBE0-D3(BJ)": 340.1, "r²SCAN-D4": 330.8, "ωB97M(2)": 363.2, "CCSD(T)": 359.7}, "agreement": "They agree on its sign, and span 32 kJ/mol, or 9% of ωB97M-V's.", "the_same_in_plane_waves": {"rev-vdW-DF2": 346.2, "r²SCAN+rVV10": 330.9, "optB88-vdW": 342.1, "RPBE": 326.3}, "PBE0-D3(BJ)_entropy_at_298_K_and_1_bar_J_per_mol_K": 105}, "ceiling_on_the_forward_rate_at_300_°C": {"log10_per_s_in_100_Pa_of_N2": {"ωB97M-V": -16.3, "PBE0-D3(BJ)": -14.6, "r²SCAN-D4": -13.8, "ωB97M(2)": -16.7, "CCSD(T)": -16.4}, "in_ωB97M-V": {"at_high_pressure": {"log10_per_s": -16.3, "Arrhenius_energy_kJ_per_mol": 364, "log10_of_the_prefactor_per_s": 16.8}, "log10_of_the_share_of_10_Pa_of_this_reactant_that_this_step_alone_would_split_at_equilibrium": -11.4}}}, {"reaction": "CH3C(CH3)NCHCH2 → CH3C(CH3)NH + C2H2", "how": "an elimination", "products_less_the_molecule": {"enthalpy_at_298_K_kJ_per_mol": {"ωB97M-V": 142.7, "PBE0-D3(BJ)": 171.3, "r²SCAN-D4": 164.1, "ωB97M(2)": 140.2, "CCSD(T)": 137.7}, "agreement": "They agree on its sign, and span 34 kJ/mol, or 24% of ωB97M-V's.", "the_same_in_plane_waves": {"rev-vdW-DF2": 160.2, "r²SCAN+rVV10": 166.4, "optB88-vdW": 156.4, "RPBE": 135.5}, "PBE0-D3(BJ)_entropy_at_298_K_and_1_bar_J_per_mol_K": 148}, "saddle": "In 48 tries the learned potential found no saddle that joins these, which doesn't show that there is none. It has no rate."}], "these_channels_together": {"conditions": "10 Pa of the vapour in 100 Pa of N2. In ωB97M-V at 300 °C the fastest is CH3C(CH3)NCHCH2 → CH3C(CH3)N + CH2CH, which has only a ceiling. It's for single molecules, with no oligomer counted.", "fastest_of_them_at_300_°C": "the same in every method", "log10_of_the_ceiling_on_the_forward_rate_per_s": {"100 °C": {"ωB97M-V": -31.6, "PBE0-D3(BJ)": -31.1, "r²SCAN-D4": -28.4, "ωB97M(2)": -32.5, "CCSD(T)": -31.3}, "200 °C": {"ωB97M-V": -20.8, "PBE0-D3(BJ)": -20.5, "r²SCAN-D4": -18.2, "ωB97M(2)": -21.5, "CCSD(T)": -20.5}, "300 °C": {"ωB97M-V": -13.7, "PBE0-D3(BJ)": -13.6, "r²SCAN-D4": -11.6, "ωB97M(2)": -14.3, "CCSD(T)": -13.5}, "400 °C": {"ωB97M-V": -8.8, "PBE0-D3(BJ)": -8.6, "r²SCAN-D4": -7.0, "ωB97M(2)": -9.3, "CCSD(T)": -8.6}}, "spread_across_methods_in_powers_of_ten": {"100 °C": 4.1, "200 °C": 3.3, "300 °C": 2.7, "400 °C": 2.3}, "°C_at_which_the_ceiling_on_the_forward_rate_reaches_0.01_per_s": {"ωB97M-V": 610, "PBE0-D3(BJ)": 605, "r²SCAN-D4": 555, "ωB97M(2)": 625, "CCSD(T)": 605}, "°C_at_which_CH3C(CH3)NCHCH2 → CH3C(CH3)N + CH2CH_alone_would_split_1%_of_10_Pa_of_its_reactant_at_equilibrium": {"ωB97M-V": "over 800", "PBE0-D3(BJ)": 795, "r²SCAN-D4": 735, "ωB97M(2)": "over 800", "CCSD(T)": 795}}, "species": [{"species": "CH3C(CH3)NCHCH2", "spin_in_ωB97M-V": "singlet", "in_PBE0-D3(BJ)": {"bond_lengths_Å": {"C–H": [1.08, 1.09], "C–C": [1.33, 1.49, 1.51], "C–N": [1.28, 1.39]}, "dipole_moment_D": 2.2, "highest_filled_level_eV": -6.79, "orbital_gap_eV": 5.9, "zero_point_energy_kJ_per_mol": 339.3, "entropy_at_298_K_J_per_mol_K": 348, "atoms_Å": "C 0.000 0.000 0.000; H 0.527 -0.257 -0.911; H 0.548 0.003 0.933; C -1.295 0.305 -0.035; H -1.810 0.562 0.891; N -1.996 0.301 -1.234; C -3.239 0.590 -1.255; C -3.945 0.574 -2.569; H -4.777 -0.137 -2.545; H -4.382 1.555 -2.779; H -3.258 0.303 -3.367; C -4.073 0.955 -0.054; H -4.069 0.153 0.688; H -3.686 1.852 0.436; H -5.105 1.146 -0.342"}}, {"species": "CH3C(CH2)NCHCH2", "spin_in_ωB97M-V": "doublet", "in_PBE0-D3(BJ)": {"bond_lengths_Å": {"C–H": [1.08, 1.09], "C–C": [1.36, 1.5], "C–N": [1.34, 1.35]}, "atoms_Å": "C 0.000 0.000 0.000; H 0.534 0.368 0.865; H -1.030 -0.314 0.113; C 0.603 -0.072 -1.219; H 1.642 0.250 -1.304; N -0.065 -0.529 -2.285; C 0.546 -0.596 -3.489; C -0.198 -1.071 -4.528; H 0.213 -1.158 -5.525; H -1.223 -1.369 -4.355; C 1.974 -0.174 -3.703; H 2.119 0.878 -3.447; H 2.658 -0.758 -3.083; H 2.260 -0.311 -4.744"}}, {"species": "H", "spin_in_ωB97M-V": "doublet"}, {"species": "CH3C(CH3)N", "spin_in_ωB97M-V": "doublet", "in_PBE0-D3(BJ)": {"bond_lengths_Å": {"C–H": [1.09], "C–C": [1.51], "C–N": [1.25]}, "atoms_Å": "C 0.000 0.000 0.000; H 0.149 -0.201 1.058; H -0.613 0.897 -0.114; H -0.543 -0.833 -0.453; C 1.318 0.191 -0.703; C 1.286 0.479 -2.180; H 2.293 0.597 -2.575; H 0.786 -0.337 -2.706; H 0.716 1.392 -2.367; N 2.397 0.114 -0.083"}}, {"species": "CH2CH", "spin_in_ωB97M-V": "doublet", "in_PBE0-D3(BJ)": {"bond_lengths_Å": {"C–H": [1.08, 1.09], "C–C": [1.3]}, "atoms_Å": "C 0.000 0.000 0.000; H -0.295 -0.406 0.955; C 0.693 -0.365 -1.039; H 0.829 0.285 -1.900; H 1.172 -1.344 -1.094"}}, {"species": "CH3C(CH3)NH", "spin_in_ωB97M-V": "singlet", "in_PBE0-D3(BJ)": {"bond_lengths_Å": {"C–H": [1.09], "C–C": [1.5], "C–N": [1.27], "N–H": [1.02]}, "atoms_Å": "C 0.000 0.000 0.000; H -0.010 0.065 -1.088; H 0.692 -0.791 0.300; H -0.992 -0.305 0.344; C 0.393 1.305 0.629; C 0.435 1.322 2.126; H 1.140 0.573 2.497; H 0.730 2.305 2.483; H -0.544 1.063 2.539; N 0.686 2.362 -0.008; H 0.619 2.205 -1.014"}}, {"species": "C2H2", "spin_in_ωB97M-V": "singlet", "in_PBE0-D3(BJ)": {"bond_lengths_Å": {"C–H": [1.06], "C–C": [1.2]}, "atoms_Å": "C 0.000 0.000 0.000; H 0.705 0.551 0.575; C -0.793 -0.620 -0.647; H -1.498 -1.171 -1.223"}}], "relaxed_again_in_plane_waves": {"method": "From the same search, relaxed in rev-vdW-DF2 with the spin held, and with vibrations by finite differences. Its entropy is harmonic, at 1 bar, with softer modes raised to 50 cm⁻¹.", "species": [{"species": "CH3C(CH3)NCHCH2", "in_rev-vdW-DF2": {"spin": "singlet", "entropy_at_298_K_J_per_mol_K": 358, "wavenumbers_cm⁻¹_(imaginary_as_negative)": "49 84 171 212 238 361 460 467 544 718 780 891 906 921 940 959 1056 1062 1150 1230 1296 1342 1351 1387 1418 1426 1437 1438 1606 1635 2927 2945 2970 2990 2999 3036 3054 3064 3158"}}]}, "notes_on_the_results": {"doubts": ["The total lacks CH3C(CH3)NCHCH2 → CH3C(CH3)NH + C2H2, which has no rate but may be faster."]}, "run_times": ["search over shapes, conformers and spins, with the learned potential OrbMol-v2, 6 runs (4 to 15 atoms): 12 to 36 s each on 4 vCPUs (AMD EPYC, Intel Xeon).", "rev-vdW-DF2 relaxations and vibrations in plane waves, in the DFT code (15 atoms): 2,093 s on 8 vCPUs (Intel Xeon).", "single points in four functionals in plane waves, in the DFT code, 8 runs (1 to 15 atoms): 71 to 204 s each on 8 vCPUs (AMD EPYC, Intel Xeon).", "PBE0-D3(BJ) relaxations and vibrations, in the DFT code, 7 runs (1 to 15 atoms): 3 to 240 s each on 4 vCPUs (AMD EPYC, Intel Xeon).", "single points in four functionals, with PBE0's charges and bond orders, in the DFT code, 7 runs (1 to 15 atoms): 4 to 207 s each on 4 vCPUs (AMD EPYC, Intel Xeon).", "survey of the ways to fall apart, with the learned potential OrbMol-v2 (15 atoms): 38 s on 4 vCPUs (Intel Xeon).", "CCSD(T) in a triple-zeta basis, and MP2 in a quadruple-zeta one, in the DFT code, 2 runs (14 to 15 atoms): 103 to 187 s each on 16 vCPUs (AMD EPYC, Intel Xeon).", "CCSD(T) in a triple-zeta basis, and MP2 in a quadruple-zeta one, in the DFT code, 3 runs (1 to 5 atoms): 2 to 9 s each on 4 vCPUs (AMD EPYC).", "CCSD(T) in a triple-zeta basis, and MP2 in a quadruple-zeta one, in the DFT code, 2 runs (10 to 11 atoms): 15 to 74 s each on 8 vCPUs (AMD EPYC).", "search for a saddle point, with the learned potential OrbMol-v2 (15 atoms): 267 s on 4 vCPUs (AMD EPYC)."]}